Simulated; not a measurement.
{"formula": "Cu2InGaTe2Se2", "space_group": "C2", "property": "electronic permittivity and Born charges", "method": {"name": "HSE06 perturbation theory, with the ions held, on the structure from r²SCAN+rVV10", "program": "dft", "known_error": "In our tests of HSE06 on 19 crystals without moments, the electronic permittivity was typically 2% from the measured one, and at worst 35% too low."}, "notes": ["The structure's stability wasn't tested in HSE06.", "The values leave out spin–orbit coupling.", "The remaining notes are on the crystal's structure and ground state.", "r²SCAN+rVV10 puts Cu's and Ag's filled d levels too high, so such a compound's gap is typically 0.6 to 1.1 eV too narrow, and can close.", "With spin–orbit coupling a gap in r²SCAN+rVV10 is usually too narrow, so it needn't be nearer the real one than the gap without."], "caution": "Some of these results are doubtful; see the notes after them.", "structure": {"cell": {"a": 8.336, "b": 11.744, "c": 5.893, "beta": 134.89}, "sites": [["Cu", "2a", 0, 0, 0], ["Cu", "2b", 0, 0.2748, 0.5], ["In", "2a", 0, 0.5055, 0], ["Ga", "2b", 0, 0.769, 0.5], ["Te", "4c", 0.2236, 0.1433, 0.9858], ["Se", "4c", 0.2354, 0.8826, 0.4725]], "relaxed_in": "r²SCAN+rVV10", "starting_structure": "a calculated one from the Materials Project"}, "values": {"electronic_permittivity": null, "refractive_index": null, "principal_refractive_indices": null, "birefringence": null, "reflectance_below_the_gap": null, "electronic_polarisability_Å3_per_formula_unit": null, "electronic_permittivity_tensor": null, "born_charges_e": null}, "ground_state": {"method": "r²SCAN+rVV10", "program": "dft", "energy_above_hull_meV_per_atom": 34, "magnetic_order": "none"}, "notes_on_the_results": {"notes": ["The numbers that follow are only as calculated, and are too unsure to count as results. The response to a field didn't converge with the k-points of our usual mesh, and no finer one was run.", "Electronic permittivity ε∞, with the ions held: 8.08 along b, and from 8.21 to 8.34 in the plane of a and c, with a mean of 8.21. Well below the gap and above the vibrations, the mean gives a refractive index of 2.865, and the birefringence is 0.045.", "Born charges in e, as means over directions: Cu1 +0.89, Cu2 +0.91 (principal values +0.80, +0.82 and +1.11), In +2.84, Ga +2.64, Te −1.58 (principal values −2.25, −1.31 and −1.17), Se −2.06 (principal values −2.73, −1.88 and −1.56).", "Where the gap without exact exchange is narrow or closed, as it is here, HSE06's electronic permittivity can be far off."]}, "run_times": {"this_property": ["HSE06 single point (8 atoms, 36 k-points): 22 s on 16 vCPUs (AMD EPYC).", "HSE06 DFPT permittivity and Born charges with their ground state (8 atoms, 36 k-points): 22 min on 16 vCPUs (AMD EPYC).", "Together these used 5.9 vCPU-hours."]}}